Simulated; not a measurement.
{"formula": "Nb2Ir2InSb", "space_group": "I-42d", "property": "electric field gradients and quadrupole couplings", "method": {"name": "r²SCAN", "program": "dft", "known_error": "These runs use's own PAW data, which differ from the ground state's."}, "notes": ["The gradients are for atoms at rest. Vzz is the tensor's principal value of largest size. A coupling is the size of eQVzz/h, for the isotope's tabulated quadrupole moment Q (Stone, IAEA, INDC(NDS)-0833, 2021).", "Spin–orbit coupling is left out, which can move the gradients at and beside Ir, In and Sb. In our tests it moved some heavy elements' by next to nothing, and Bi's in Bi₂Se₃ by over half.", "The remaining notes are on the crystal's structure and ground state.", "In an intermetallic compound, boride, carbide or silicide of a transition metal, the gap in r²SCAN can be too wide as well as too narrow."], "caution": "Some of these results are doubtful; see the notes after them.", "structure": {"cell": {"a": 6.198, "c": 12.418}, "sites": [["Nb", "8c", 0, 0, 0.2465], ["Ir", "8d", 0.2589, 0.25, 0.125], ["In", "4a", 0, 0, 0], ["Sb", "4b", 0, 0, 0.5]], "relaxed_in": "r²SCAN", "starting_structure": "a calculated one from the Open Quantum Materials Database"}, "values": {"sites": {"Nb": {"Vzz_1e21_V_per_m2": 2.68, "asymmetry": 0.93, "isotope": "93Nb", "quadrupole_coupling_size_MHz": 20.7, "highest_NQR_line_MHz": 3.2}, "Ir": {"Vzz_1e21_V_per_m2": 6.49, "asymmetry": 0.84, "Vzz_axis": "at 34° to its shortest bond (to Sb)", "isotope": "191Ir", "quadrupole_coupling_size_MHz": 128, "highest_NQR_line_MHz": 71.3}, "In": {"Vzz_1e21_V_per_m2": -0.65, "asymmetry": 0.0, "isotope": "115In", "quadrupole_coupling_size_MHz": 12.2, "highest_NQR_line_MHz": 2.04}, "Sb": {"Vzz_1e21_V_per_m2": 0.93, "asymmetry": 0.0, "isotope": "121Sb", "quadrupole_coupling_size_MHz": 12.3, "highest_NQR_line_MHz": 3.68}}}, "ground_state": {"method": "r²SCAN", "program": "dft", "energy_above_hull_meV_per_atom": 0, "magnetic_order": "none"}, "notes_on_the_results": {"notes": ["By Löwdin's projections in the DFT code, Ir's d orbitals hold 8.02 electrons, and dxy + dx²−y² − (dxz + dyz)/2 − dz² is +0.01, with z along the axis of Vzz. These counts move charge from anions to cations, so they compare only between sites with like neighbours, and to about 0.03 electron. A positive imbalance makes Vzz more positive, but uneven p orbitals, which aren't counted, often outweigh it.", "The gradient at Ir is less sure than the known error says.", "Where the asymmetry is near 1, Vzz's sign and axis say little."]}, "run_times": {"this_property": ["r²SCAN single point with electric field gradients (12 atoms, 144 k-points): 22 s on 4 vCPUs (Intel Xeon).", "r²SCAN single point (12 atoms, 144 k-points): 26 s on 4 vCPUs (AMD EPYC).", "Together these used 3.2 vCPU-minutes."]}}